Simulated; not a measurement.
{"formula": "YMn6Co6", "space_group": "Immm", "property": "magnetic ground state among collinear orders", "method": {"name": "r²SCAN", "program": "dft", "known_error": "On metals of V to Ni other than oxides and halides in our tests, it told rightly whether a magnet has a net moment or is an antiferromagnet in 82 of 96, made strong magnets' net moments 14% too large on average, and gave moments to 13 of 22 that have no magnetic order. Its competing phases and elements may have used any of our builds. Put on one zero, their energies agreed within 0.13 meV per atom in nine of ten, but about one magnetic run in fifty ended in another state."}, "notes": ["The moments are spins alone, and a site's is that within a sphere whose radius is about 0.4 of its atom's shortest bond.", "A label such as Mn1 counts that element's sites, in the structure's order.", "Moments that are too large can reverse the polarisation's sign, as they do in iron.", "r²SCAN puts the magnetic metals Cr, Fe and Co too low in energy beside many of their compounds, so one that has been made can seem unstable, most of all where that element is among its competing phases.", "In our tests r²SCAN made most magnetic metals' net moments too large, a few by over half. A weak moment can be several times too large, and even a large one may not be real.", "r²SCAN's large moments on Mn made several metals' volumes over 5% too large in our tests."], "caution": "Some of these results are doubtful; see the notes after them.", "structure": {"cell": {"a": 4.753, "b": 8.742, "c": 8.446}, "sites": [["Y", "2a", 0, 0, 0], ["Mn", "4g", 0, 0.3483, 0], ["Mn", "4i", 0, 0, 0.3493], ["Mn", "4j", 0.5, 0, 0.222], ["Co", "4h", 0, 0.2764, 0.5], ["Co", "8k", 0.25, 0.25, 0.25]], "relaxed_in": "r²SCAN", "starting_structure": "a calculated one from the Materials Project"}, "values": {"magnetic_order": "ferrimagnetic", "kind_of_order_is_decided_in_this_method": true, "net_moment_μB_per_formula_unit": 14.47, "magnetisation_T": 0.96, "site_moments_μB": {"Y": -0.18, "Mn1": 3.5, "Mn2": 3.45, "Mn3": -3.71, "Co1": 1.67, "Co2": 1.49}, "spin_polarisation_at_fermi_level_percent": -25, "list_of_orders": [{"order": "the ground state's order (spins opposed in none of the Co1–Co2 pairs at 2.43 Å, all of the Co2–Mn3 pairs at 2.50 Å, none of the Co2–Mn1 pairs at 2.57 Å and all of the Mn2–Mn3 pairs at 2.61 Å)", "energy_meV_per_magnetic_atom": -33}, {"order": "parallel spins (1.9 μB on Co)", "energy_meV_per_magnetic_atom": 0}, {"order": "spins opposed in none of the Co1–Co2 pairs at 2.43 Å, half of the Co2–Mn3 pairs at 2.50 Å, none of the Co2–Mn1 pairs at 2.57 Å and all of the Mn2–Mn3 pairs at 2.61 Å", "energy_meV_per_magnetic_atom": 1.2}]}, "ground_state": {"method": "r²SCAN", "program": "dft", "energy_above_hull_meV_per_atom": 119}, "notes_on_the_results": {"notes": ["By their coarse meshes of k-points, the list's energies can be several meV off.", "The polarisation is averaged over about 0.1 eV, and is negative since it favours the minority spin.", "Spins are parallel out to 2.43 Å, and opposed in all of the Co2–Mn3 pairs at 2.50 Å and in none of the Mn2–Mn2 pairs at 2.55 Å.", "This is the lowest state found from 41 collinear starts. The list's distances and energies, per Mn or Co atom, are from rougher runs with fewer k-points, on one structure close to the final one. With the two compared states relaxed and with the full k-points, this state lies 11.5 meV per Mn or Co atom below parallel spins. The list leaves out further states, from +15.1 up."]}}